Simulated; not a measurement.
{"formula": "In2TiTa2Se6", "space_group": "C2/m", "property": "orbital make-up of the electronic states", "method": {"name": "r²SCAN+rVV10, with Löwdin's projections of the states", "program": "our DFT code", "known_error": "In our tests on 61 crystals, our DFT code and VASP agreed within 0.05 eV on a centre and 1 point on a share nine times in ten, but another choice of orbitals often changes a share by 10 to 60% of itself, and typically moves a centre by 0.1 eV, or by 0.3 for an early metal's d and 0.7 for a metal's p."}, "notes": ["Our DFT code projects the states on free atoms' orbitals, made orthogonal by Löwdin's method, and our own script averages over energy, so counts and shares are approximate.", "A shell's centre is the mean energy of the middle 80% of its filled states, over all its element's atoms, and its marks are the means around their 10% and 90% points. Its count includes its share of the bonds, so a formally empty shell has one too.", "Energies are from the Fermi level, and states are counted down to −17 eV. A shell may have gaps between its marks, so its centre is a mean and needn't be a level. Weight in a distant band can pull a mark far out, and the centre too.", "Densities of states are of both spins, and are converged to about 5%, except beside narrow peaks and in dips. Those at the Fermi level are averaged over about 0.1 eV, so beside a steep edge they take in its tail.", "The rest of the states lies in shells that aren't named, such as most elements' outer s, or in no orbital, as between the atoms. Most metals' empty p shells aren't projected on, so their neighbours' counts and shares take in part of that weight.", "These states are calculated without spin–orbit coupling, which would split In 5p, Se 4p and Ta 5d."], "values": {"filled_shells": {"In 5s": {"electrons_per_atom": 1.5, "centre_eV": -4.55, "lower_mark_eV": -7.0, "upper_mark_eV": -1.3}, "In 5p": {"electrons_per_atom": 1.4, "centre_eV": null, "lower_mark_eV": null, "upper_mark_eV": -0.5}, "Ti 3d": {"electrons_per_atom": 2.7, "centre_eV": -2.75, "lower_mark_eV": -7.1, "upper_mark_eV": -0.3}, "Ta 5d": {"electrons_per_atom": 3.9, "centre_eV": -3.02, "lower_mark_eV": null, "upper_mark_eV": -0.4}, "Se 4p": {"electrons_per_atom": 4.5, "centre_eV": -3.62, "lower_mark_eV": -5.7, "upper_mark_eV": -1.6}}, "states_at_the_fermi_level_per_eV_per_atom": 0.32, "mean_states_per_eV_per_atom_in_ranges_from_the_fermi_level": {"−1.5 to 0 eV": 0.39, "−0.3 to 0 eV": 0.34, "0 to 0.3 eV": 0.41, "0 to 1.5 eV": 0.47}, "shares_at_the_fermi_level_percent": {"Ta 5d": 32, "Ti 3d": 32, "Se 4p": 14, "In 5p": 14, "In 5s": 4, "the rest": 4}, "states_at_the_fermi_level_per_eV_per_atom_of_its_element": {"In 5s": 0.07, "In 5p": 0.25, "Ti 3d": 1.11, "Ta 5d": 0.56, "Se 4p": 0.083}}, "structure": {"cell": {"a": 6.124, "b": 10.742, "c": 8.592, "beta": 104.16}, "sites": [["In", "4g", 0, 0.2741, 0], ["Ti", "2c", 0, 0, 0.5], ["Ta", "4h", 0, 0.3663, 0.5], ["Se", "4i", 0.3873, 0, 0.7139], ["Se", "8j", 0.1034, 0.1706, 0.3241]], "relaxed_in": "r²SCAN+rVV10", "starting_structure": "a calculated one from the Alexandria database"}, "ground_state": {"method": "r²SCAN+rVV10", "program": "our DFT code", "energy_above_hull_meV_per_atom": 115, "magnetic_order": "none"}, "notes_on_the_results": {"notes": ["Part of In 5p lies far down, among the s bands, which pull its lower mark down to −11.9 eV, and can pull its centre too, which comes out at −3.84 eV, so neither is given as a value.", "Part of Ta 5d lies far down, among the s bands, which pull its lower mark down to −8.6 eV, so that isn't given as a value.", "Within 1.5 eV of the Fermi level the density of states, per eV and atom and averaged over about 0.1 eV, is highest (0.66) at +0.95 eV. Within 1.5 eV of the Fermi level it is lowest (0.19) at −0.95 eV."]}, "run_times": {"this_property": ["Our DFT code, r²SCAN+rVV10 single point with density of states (11 atoms, 245 k-points, 1,352-point k-mesh for the density of states): 65 s on 16 vCPUs (Intel Xeon)."]}}